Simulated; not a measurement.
{"formula": "CH2ClI", "space_group": "Pna2_1", "property": "orbital make-up of the electronic states", "method": {"name": "r²SCAN+rVV10, with Löwdin's projections of the states", "program": "our DFT code", "known_error": "In our tests on 61 crystals, our DFT code and VASP agreed within 0.05 eV on a centre and 1 point on a share nine times in ten, but another choice of orbitals often changes a share by 10 to 60% of itself, and typically moves a centre by 0.1 eV, or by 0.3 for an early metal's d and 0.7 for a metal's p."}, "notes": ["Our DFT code projects the states on free atoms' orbitals, made orthogonal by Löwdin's method, and our own script averages over energy, so counts and shares are approximate.", "A shell's centre is the mean energy of the middle 80% of its filled states, over all its element's atoms, and its marks are the means around their 10% and 90% points. Its count includes its share of the bonds, so a formally empty shell has one too.", "Energies are from the valence-band top, and states are counted down to −12 eV, or −17 for C 2p, I 5p and Cl 3p. A shell may have gaps between its marks, so its centre is a mean and needn't be a level. Weight in a distant band can pull a mark far out, and the centre too.", "The shares of the highest filled and the lowest empty state are means over any states that are degenerate with them. Those within 0.3 eV can differ, since a flatter band nearby can outweigh that state.", "The rest of the states lies in shells that aren't named, such as most elements' outer s, or in no orbital, as between the atoms.", "These states are calculated without spin–orbit coupling, which would split I 5p.", "The remaining notes are on the crystal's structure and ground state.", "In a crystal of molecules, the gap in r²SCAN+rVV10 was typically 35 to 45% narrower than by G₀W₀ in our tests.", "With spin–orbit coupling a gap in r²SCAN+rVV10 is usually too narrow, so it needn't be nearer the real one than the gap without."], "structure": {"cell": {"a": 7.642, "b": 4.859, "c": 20.808}, "sites": [["C", "4a", 0.0592, -0.0008, 0], ["C", "4a", 0.2282, 0.0105, 0.1918], ["H", "4a", 0.0499, 0.1948, 0.0249], ["H", "4a", 0.1019, 0.0654, 0.2118], ["H", "4a", 0.1898, 0.9575, 0.9821], ["H", "4a", 0.2254, 0.8181, 0.1655], ["I", "4a", 0.1097, 0.9784, 0.4172], ["I", "4a", 0.0999, 0.4482, 0.7726], ["Cl", "4a", -0.0009, 0.7319, 0.0535], ["Cl", "4a", 0.2028, 0.7766, 0.6398]], "relaxed_in": "r²SCAN+rVV10", "starting_structure": "a measured one from the Crystallography Open Database"}, "values": {"filled_shells": {"C 2p": {"electrons_per_atom": 3.2, "centre_eV": null, "lower_mark_eV": null, "upper_mark_eV": -2.9}, "H 1s": {"electrons_per_atom": 0.6, "centre_eV": -5.91, "lower_mark_eV": -10.3, "upper_mark_eV": -1.5}, "I 5p": {"electrons_per_atom": 5.0, "centre_eV": -1.03, "lower_mark_eV": -4.2, "upper_mark_eV": -0.1}, "Cl 3p": {"electrons_per_atom": 5.2, "centre_eV": -2.78, "lower_mark_eV": -6.1, "upper_mark_eV": -1.2}}, "shares_within_0.3_eV_of_the_valence_band_top_percent": {"I 5p": 91, "Cl 3p": 5, "H 1s": 2, "C 2p": 1, "the rest": 1}, "shares_within_0.3_eV_of_the_conduction_band_bottom_percent": {"I 5p": 37, "C 2p": 24, "Cl 3p": 8, "H 1s": 2, "the rest": 29}, "shares_of_the_highest_filled_state_percent": {"I 5p": 93, "Cl 3p": 4, "H 1s": 1, "C 2p": 1}, "shares_of_the_lowest_empty_state_percent": {"I 5p": 34, "C 2p": 21, "Cl 3p": 9, "H 1s": 3, "the rest": 32}}, "ground_state": {"method": "r²SCAN+rVV10", "program": "our DFT code", "energy_above_hull_meV_per_atom": 185, "magnetic_order": "none"}, "notes_on_the_results": {"notes": ["Part of C 2p lies far down, among the s bands, which pull its lower mark down to −10.7 eV, and can pull its centre too, which comes out at −5.53 eV, so neither is given as a value.", "The remaining notes are on the crystal's structure and ground state.", "Its volume ends 7% smaller than in the measured structure from which it began. The calculation leaves out thermal and zero-point expansion."]}, "run_times": {"this_property": ["Our DFT code, r²SCAN+rVV10 single point with density of states (40 atoms, 60 k-points, 288-point k-mesh for the density of states): 2.6 min on 16 vCPUs (AMD EPYC)."]}}